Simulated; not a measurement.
{"formula": "Mg3Zn3Ga", "space_group": "C2/m", "property": "orbital make-up of the electronic states", "method": {"name": "r²SCAN, with Löwdin's projections of the states", "program": "our DFT code", "known_error": "In our tests on 61 crystals, our DFT code and VASP agreed within 0.05 eV on a centre and 1 point on a share nine times in ten, but another choice of orbitals often changes a share by 10 to 60% of itself, and typically moves a centre by 0.1 eV, or by 0.3 for an early metal's d and 0.7 for a metal's p."}, "notes": ["Our DFT code projects the states on free atoms' orbitals, made orthogonal by Löwdin's method, and our own script averages over energy, so counts and shares are approximate.", "A shell's centre is the mean energy of the middle 80% of its filled states, over all its element's atoms, and its marks are the means around their 10% and 90% points. Its count includes its share of the bonds, so a formally empty shell has one too.", "In our tests against measurement (in arXiv:1505.05245 and arXiv:2007.11150), r²SCAN put the d states of Zn and Cd 1.6 to 3.2 eV too high.", "Energies are from the Fermi level, and states are counted down to −17 eV. A shell may have gaps between its marks, so its centre is a mean and needn't be a level. Weight in a distant band can pull a mark far out, and the centre too.", "Densities of states are of both spins, and are converged to about 5%, except beside narrow peaks and in dips. Those at the Fermi level are averaged over about 0.1 eV, so beside a steep edge they take in its tail."], "caution": "Some of these results are doubtful; see the notes after them.", "structure": {"cell": {"a": 10.227, "b": 3.276, "c": 15.296, "beta": 105.43}, "sites": [["Mg", "4i", 0.0175, 0, 0.1366], ["Mg", "4i", 0.1309, 0, 0.4274], ["Mg", "4i", 0.2465, 0, 0.7154], ["Zn", "4i", 0.3646, 0, 0.985], ["Zn", "4i", 0.4036, 0, 0.4276], ["Zn", "4i", 0.4818, 0, 0.2816], ["Ga", "4i", 0.2876, 0, 0.1352]], "relaxed_in": "r²SCAN", "starting_structure": "a calculated one from the Alexandria database"}, "values": {"filled_shells": {"Zn 3d": {"electrons_per_atom": 10.0, "centre_eV": -7.75, "lower_mark_eV": -8.1, "upper_mark_eV": -7.4}, "Ga 4s": {"electrons_per_atom": 1.6, "centre_eV": -6.63, "lower_mark_eV": -9.6, "upper_mark_eV": -2.2}, "Ga 4p": {"electrons_per_atom": 3.5, "centre_eV": -3.25, "lower_mark_eV": -7.3, "upper_mark_eV": -0.8}}, "states_at_the_fermi_level_per_eV_per_atom": 0.29, "mean_states_per_eV_per_atom_in_ranges_from_the_fermi_level": {"−1.5 to 0 eV": 0.31, "−0.3 to 0 eV": 0.29, "0 to 0.3 eV": 0.29, "0 to 1.5 eV": 0.3}, "shares_at_the_fermi_level_percent": {"Ga 4p": 21, "Ga 4s": 3, "Zn 3d": 1, "the rest": 75}, "states_at_the_fermi_level_per_eV_per_atom_of_its_element": {"Zn 3d": 0.006, "Ga 4s": 0.057, "Ga 4p": 0.44}}, "ground_state": {"method": "r²SCAN", "program": "our DFT code", "energy_above_hull_meV_per_atom": 73, "magnetic_order": "none"}, "notes_on_the_results": {"notes": ["Within 1.5 eV of the Fermi level the density of states, per eV and atom and averaged over about 0.1 eV, is highest (0.34) at −1.40 eV. Within 1.5 eV of the Fermi level it is lowest (0.26) at +0.65 eV.", "The rest of the states lies in shells that aren't named, such as most elements' outer s, or in no orbital, as between the atoms. At the Fermi level it is so large that the named shells are a poor description. Most metals' empty p shells aren't projected on, so their neighbours' counts and shares take in part of that weight."]}, "run_times": {"this_property": ["Our DFT code, r²SCAN single point with density of states (14 atoms, 11×11×11 k-mesh, 21×21×21 k-mesh for the density of states): 11 min on 16 vCPUs (Intel Xeon)."]}}